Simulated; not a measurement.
{"formula": "WBe12", "space_group": "I4/mmm", "property": "surface energy and work function", "of": {"face": "(1 1 0)", "terminations": ["2 Be, with 2 Be at 0.76 Å and 2 Be at 1.47 Å beneath it as cut", "2 Be, with 2 Be at 0.71 Å and WBe2 at 1.79 Å beneath it as cut"]}, "method": {"name": "r²SCAN on a slab", "program": "dft", "known_error": "In our r²SCAN tests, work functions were 0.2 eV too low on average and up to 0.7 (37 faces of 16 crystals), and five elements' mean surface energies within 21% of measurement; compounds' are untested."}, "notes": ["The surface stress is rough: in our test on one face of a metal, it went from 0.8 to 1.9 N/m with the mesh and the thickness.", "The cut breaks 84.4 Be–Be (2.10 to 2.59 Å) and 9.4 W–Be (2.75 Å) bonds per nm², for the two new faces together.", "The slab's two sides differ, so its energy and stress are their means, and any pair of numbers is in the order of the terminations.", "The slab is bare and stoichiometric. A learned potential (PET-OMat) chose its cut and starting positions, from which r²SCAN relaxed it, with its middle held. A reconstruction may have been missed, and no other thickness was tried.", "The values leave out spin–orbit coupling."], "structure": {"cell": {"a": 7.197, "c": 4.193}, "sites": [["W", "2a", 0, 0, 0], ["Be", "8f", 0.25, 0.25, 0.25], ["Be", "8i", 0.3508, 0, 0], ["Be", "8j", 0.2897, 0.5, 0]], "relaxed_in": "r²SCAN", "starting_structure": "a calculated one from the Materials Project", "slab": {"atoms": 39, "thickness_A": 15.3, "surface_cell": {"a": 4.19, "b": 5.5, "gamma": 67.6}}}, "values": {"mean_surface_energy_J_per_m2": 2.46, "work_function_eV": [5.26, 4.53], "mean_tensile_surface_stress_averaged_over_directions_N_per_m": 2.4, "outer_atoms_move_out_from_slab_middle_A": [{"Be": -0.09}, {"Be": -0.08}]}, "ground_state": {"method": "r²SCAN", "program": "dft", "energy_above_hull_meV_per_atom": 0, "magnetic_order": "none"}, "notes_on_the_results": {"notes": ["Another cut of this face gives 2.46 J/m²."]}, "run_times": {"this_property": ["The learned potential PET-OMat, first guess at the structure, which DFT may not use (13 atoms): 13 s on 4 vCPUs (AMD EPYC).", "The learned potential PET-OMat, screening and relaxations of candidate slabs, 3 runs (at most 112 atoms): from 59 s (1 face) to 3.3 min (12 faces) on 16 vCPUs, summing to 5.6 min.", "r²SCAN relaxation in a fixed cell, 4 runs (cell with vacuum): from 16 s (39 atoms, 54 k-points, 5 steps) to 1.7 min (78 atoms, 28 k-points, 6 steps) on 16 vCPUs, summing to 4.3 min.", "r²SCAN relaxation in a fixed cell (39 atoms, 49 k-points, cell with vacuum, 6 steps): 4 s on one H100 GPU.", "r²SCAN single point, 5 runs: from 13 s (39 atoms, 104 k-points, cell with vacuum) to 2.1 min (78 atoms, 50 k-points, cell with vacuum) on 16 vCPUs, summing to 4.2 min.", "r²SCAN single point, 5 runs: from 10 s (13 atoms, 13×13×13 k-mesh) to 98 s (13 atoms, 1,976 k-points) on 4 vCPUs, summing to 4.7 min.", "Together these used 4.1 vCPU-hours and 4 s of an H100.", "These runs were for 5 cuts of its faces together."]}}